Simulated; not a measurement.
{"formula": "AgTe3I", "space_group": "Pmna", "property": "Bader charges", "method": {"name": "r²SCAN+rVV10, with Bader's analysis of the density", "program": "our DFT code", "known_error": "In our tests on over 100 crystals, our DFT code's and VASP's mean charges of an element differed by 0.01 e in the median, and by about 0.3 e at most, in perchlorates, where our DFT code's match a calculation with all the electrons."}, "notes": ["A Bader charge is not an oxidation state: in a salt it's usually smaller, and in an alloy it also counts how the atoms share the space.", "Our own script averages the atoms' charges, and gives any maximum of the density on a bond between two like atoms of a non-metal or metalloid to those atoms.", "The values leave out spin–orbit coupling.", "The remaining notes are on the crystal's structure and ground state.", "r²SCAN+rVV10 puts Cu's and Ag's filled d levels too high, so such a compound's gap is typically 0.6 to 1.1 eV too narrow, and can close."], "values": {"mean_charges_e": {"Ag": 0.24, "Te": 0.07, "I": -0.45}, "mean_basin_volumes_Å3": {"Ag": 22.5, "Te": 35.5, "I": 41.6}}, "structure": {"cell": {"a": 16.315, "b": 4.724, "c": 8.851}, "sites": [["Ag", "4g", 0.25, 0.2977, 0.25], ["Te", "4h", 0, 0.3675, 0.2168], ["Te", "8i", 0.1257, 0.3563, 0.6378], ["I", "4e", 0.1746, 0, 0]], "relaxed_in": "r²SCAN+rVV10", "starting_structure": "a calculated one from the Materials Project"}, "ground_state": {"method": "r²SCAN+rVV10", "program": "our DFT code", "energy_above_hull_meV_per_atom": 2, "magnetic_order": "none"}, "run_times": {"this_property": ["Our DFT code, r²SCAN+rVV10 single point with Bader charges (20 atoms, 64 k-points): 22 s on 16 vCPUs (AMD EPYC)."]}}